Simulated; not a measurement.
{"material": "amorphous Ge₀.₇Zr₀.₃O₂ on GaN", "family": "amorphous insulators on GaN and silicon carbide", "design": {"channel": "GaN", "host": "Ge", "guest": "Zr", "share": 0.3, "nitrogen": 0}, "what": "one periodic stack of amorphous Ge₀.₇Zr₀.₃O₂ and GaN(0001), with two interfaces", "formula": "Ga120Zr12Ge28H18N120O89", "method": "Quenched from the melt with the learned potential PET-MAD, and partly relaxed in r²SCAN with the channel's inner planes held. The barriers use this stack's line-up, HSE06 edges for the channel, and dielectric-dependent PBE0 edges for the vibrating glass. The channel is two mirrored halves, whose backs are capped with hydrogen and face each other across a gap.", "check_against_measurements": {"summary": "Barriers for holes were compared with 18 photoemission values from three groups, mostly of simple oxides on GaN. A change of insulator within one group's values was 0.63 eV off, against 1.03 eV for predicting no change, but among the metal oxides alone it was hardly better than predicting no change. Barriers for electrons failed the same check (1.6 eV off, no better than no change), and oxynitrides, the interface's own dipole and the other properties are unchecked.", "properties": {"barrier for holes": {"bar": "missed, with an error in a change of 0.63 eV, where 0.5 was allowed and predicting no change gives 1.03", "least_change_taken_as_resolved": "0.65 eV"}}, "failed": {"barrier for electrons": "an error in a change of 1.63 eV, against a bar of 0.50 and 1.60 for predicting no change"}}, "known_limit": "Against 12 measured cases on GaN and SiC, ten of this method's conduction edges were within about 0.8 eV, as often high as low. MgO's was about 3 eV too low, and that of an oxide of Al and Ti 1.5 eV too high. So a change in the barrier for electrons between insulators was no better than predicting none.", "caveats": ["By our own rule, a cell is partly crystallised if its cations' strongest Bragg peak is over half a perfect crystal's. Glassy ones have 0.15 to 0.4 of it, and some lie between.", "The hybrid's gaps of these glasses can miss those of real films by about 2 eV either way. Silica's is 9.9 eV against a measured 8.9 (Afanas'ev and Stesmans, 2000), and MgO's barriers on GaN are 2.3 eV for holes and 0.1 for electrons, against a measured 1.2 and 2.8 (Supardan and colleagues, 2019)."], "quench_ps": 13.8, "partly_crystallised": false, "strongest_bragg_peak_of_the_cations": 0.22, "barriers_ev": {"electrons": 1.602, "holes": 1.586}, "r2scan_gap_at_one_k_point_ev": 2.197, "largest_force_left_ev_angstrom": 0.163, "structure_from_learned_potential": {"lattice_angstrom": [[9.567, 5.524, 0.0], [-9.567, 5.524, 0.0], [0.0, 0.0, 48.607]], "sites_fractional": [["Ga", 0.9982, 0.4986, 0.5773], ["Ga", 0.1671, 0.828, 0.5747], ["Ga", 0.0031, 0.9919, 0.5774], ["Ga", 0.1647, 0.3324, 0.576], ["Ga", 0.3311, 0.6659, 0.5764], ["Ga", 0.3362, 0.1677, 0.5764], ["Ga", 0.4916, 0.496, 0.5766], ["Ga", 0.6627, 0.8309, 0.5777], ["Ga", 0.496, 0.9963, 0.5768], ["Ga", 0.666, 0.3391, 0.5779], ["Ga", 0.8354, 0.6714, 0.5767], ["Ga", 0.8308, 0.1642, 0.5792], ["N", 0.1642, 0.6606, 0.5627], ["N", 0.3319, 0.0001, 0.5634], ["N", 0.1644, 0.1633, 0.5645], ["N", 0.3292, 0.4974, 0.5629], ["N", 0.5001, 0.8319, 0.5634], ["N", 0.4991, 0.3338, 0.5632], ["N", 0.662, 0.6638, 0.5647], ["N", 0.8356, 0.9976, 0.5663], ["N", 0.6653, 0.1677, 0.5659], ["N", 0.8331, 0.5038, 0.5642], ["N", 0.0024, 0.8331, 0.5623], ["N", 0.9959, 0.3276, 0.5642], ["Ga", 0.1661, 0.6652, 0.5233], ["Ga", 0.3332, 0.0002, 0.5235], ["Ga", 0.1663, 0.166, 0.524], ["Ga", 0.333, 0.4997, 0.5234], ["Ga", 0.5, 0.8328, 0.5237], ["Ga", 0.5003, 0.3337, 0.5236], ["Ga", 0.666, 0.6662, 0.5242], ["Ga", 0.834, 0.0, 0.5247], ["Ga", 0.6667, 0.1672, 0.5247], ["Ga", 0.8335, 0.5007, 0.5241], ["Ga", 0.0002, 0.8335, 0.523], ["Ga", 0.9993, 0.3325, 0.5241], ["N", 0.0, 0.5, 0.5106], ["N", 0.1667, 0.8333, 0.5106], ["N", 0.0, 0.0, 0.5106], ["N", 0.1667, 0.3333, 0.5106], ["N", 0.3333, 0.6667, 0.5106], ["N", 0.3333, 0.1667, 0.5106], ["N", 0.5, 0.5, 0.5106], ["N", 0.6667, 0.8333, 0.5106], ["N", 0.5, 0.0, 0.5106], ["N", 0.6667, 0.3333, 0.5106], ["N", 0.8333, 0.6667, 0.5106], ["N", 0.8333, 0.1667, 0.5106], ["Ga", 0.0, 0.5, 0.4704], ["Ga", 0.1667, 0.8333, 0.4704], ["Ga", 0.0, 0.0, 0.4704], ["Ga", 0.1667, 0.3333, 0.4704], ["Ga", 0.3333, 0.6667, 0.4704], ["Ga", 0.3333, 0.1667, 0.4704], ["Ga", 0.5, 0.5, 0.4704], ["Ga", 0.6667, 0.8333, 0.4704], ["Ga", 0.5, 0.0, 0.4704], ["Ga", 0.6667, 0.3333, 0.4704], ["Ga", 0.8333, 0.6667, 0.4704], ["Ga", 0.8333, 0.1667, 0.4704], ["N", 0.1667, 0.6667, 0.4572], ["N", 0.3333, 1.0, 0.4572], ["N", 0.1667, 0.1667, 0.4572], ["N", 0.3333, 0.5, 0.4572], ["N", 0.5, 0.8333, 0.4572], ["N", 0.5, 0.3333, 0.4572], ["N", 0.6667, 0.6667, 0.4572], ["N", 0.8333, 1.0, 0.4572], ["N", 0.6667, 0.1667, 0.4572], ["N", 0.8333, 0.5, 0.4572], ["N", 0.0, 0.8333, 0.4572], ["N", 1.0, 0.3333, 0.4572], ["Ga", 0.1667, 0.6667, 0.4169], ["Ga", 0.3333, 1.0, 0.4169], ["Ga", 0.1667, 0.1667, 0.4169], ["Ga", 0.3333, 0.5, 0.4169], ["Ga", 0.5, 0.8333, 0.4169], ["Ga", 0.5, 0.3333, 0.4169], ["Ga", 0.6667, 0.6667, 0.4169], ["Ga", 0.8333, 1.0, 0.4169], ["Ga", 0.6667, 0.1667, 0.4169], ["Ga", 0.8333, 0.5, 0.4169], ["Ga", 0.0, 0.8333, 0.4169], ["Ga", 1.0, 0.3333, 0.4169], ["N", 0.0, 0.5, 0.4038], ["N", 0.1667, 0.8333, 0.4038], ["N", 0.0, 0.0, 0.4038], ["N", 0.1667, 0.3333, 0.4038], ["N", 0.3333, 0.6667, 0.4038], ["N", 0.3333, 0.1667, 0.4038], ["N", 0.5, 0.5, 0.4038], ["N", 0.6667, 0.8333, 0.4038], ["N", 0.5, 0.0, 0.4038], ["N", 0.6667, 0.3333, 0.4038], ["N", 0.8333, 0.6667, 0.4038], ["N", 0.8333, 0.1667, 0.4038], ["Ga", 0.0, 0.5, 0.3635], ["Ga", 0.1667, 0.8333, 0.3635], ["Ga", 0.0, 0.0, 0.3635], ["Ga", 0.1667, 0.3333, 0.3635], ["Ga", 0.3333, 0.6667, 0.3635], ["Ga", 0.3333, 0.1667, 0.3635], ["Ga", 0.5, 0.5, 0.3635], ["Ga", 0.6667, 0.8333, 0.3635], ["Ga", 0.5, 0.0, 0.3635], ["Ga", 0.6667, 0.3333, 0.3635], ["Ga", 0.8333, 0.6667, 0.3635], ["Ga", 0.8333, 0.1667, 0.3635], ["N", 0.1667, 0.6667, 0.3503], ["N", 0.3333, 1.0, 0.3503], ["N", 0.1667, 0.1667, 0.3503], ["N", 0.3333, 0.5, 0.3503], ["N", 0.5, 0.8333, 0.3503], ["N", 0.5, 0.3333, 0.3503], ["N", 0.6667, 0.6667, 0.3503], ["N", 0.8333, 1.0, 0.3503], ["N", 0.6667, 0.1667, 0.3503], ["N", 0.8333, 0.5, 0.3503], ["N", 0.0, 0.8333, 0.3503], ["N", 1.0, 0.3333, 0.3503], ["H", 0.3333, 1.0, 0.3294], ["H", 0.1667, 0.1667, 0.3294], ["H", 0.3333, 0.5, 0.3294], ["H", 0.5, 0.8333, 0.3294], ["H", 0.6667, 0.6667, 0.3294], ["H", 0.6667, 0.1667, 0.3294], ["H", 0.8333, 0.5, 0.3294], ["H", 0.0, 0.8333, 0.3294], ["H", 1.0, 0.3333, 0.3294], ["Ga", 0.0069, 0.5012, 0.9988], ["Ga", 0.1654, 0.8311, 0.9986], ["Ga", 0.0121, 0.0058, 0.9997], ["Ga", 0.1705, 0.3305, 0.9984], ["Ga", 0.3389, 0.6685, 0.0062], ["Ga", 0.341, 0.1699, 0.0002], ["Ga", 0.5083, 0.5047, 0.9994], ["Ga", 0.6758, 0.8384, 0.9998], ["Ga", 0.5099, 0.0086, 0.9964], ["Ga", 0.6735, 0.3376, 0.0023], ["Ga", 0.8424, 0.6736, 0.0015], ["Ga", 0.841, 0.1712, 0.0021], ["N", 0.1718, 0.6668, 0.0135], ["N", 0.3373, 0.9976, 0.0112], ["N", 0.176, 0.1706, 0.0143], ["N", 0.3387, 0.5009, 0.0125], ["N", 0.507, 0.8386, 0.0117], ["N", 0.5059, 0.3385, 0.0135], ["N", 0.6733, 0.6719, 0.0136], ["N", 0.8411, 0.0023, 0.0129], ["N", 0.6707, 0.168, 0.0144], ["N", 0.8428, 0.5069, 0.0134], ["N", 0.0065, 0.8379, 0.0141], ["N", 0.0096, 0.3368, 0.0139], ["Ga", 0.1654, 0.6664, 0.0538], ["Ga", 0.3338, 0.9993, 0.0522], ["Ga", 0.1677, 0.1671, 0.0535], ["Ga", 0.3333, 0.4977, 0.0535], ["Ga", 0.5027, 0.8364, 0.0534], ["Ga", 0.5003, 0.3338, 0.0535], ["Ga", 0.6675, 0.6673, 0.0535], ["Ga", 0.8352, 0.0004, 0.0532], ["Ga", 0.6667, 0.1662, 0.0537], ["Ga", 0.835, 0.5011, 0.0535], ["Ga", 0.0012, 0.8346, 0.0536], ["Ga", 0.0019, 0.3342, 0.0533], ["N", 0.0, 0.5, 0.0666], ["N", 0.1667, 0.8333, 0.0666], ["N", 0.0, 0.0, 0.0666], ["N", 0.1667, 0.3333, 0.0666], ["N", 0.3333, 0.6667, 0.0666], ["N", 0.3333, 0.1667, 0.0666], ["N", 0.5, 0.5, 0.0666], ["N", 0.6667, 0.8333, 0.0666], ["N", 0.5, 0.0, 0.0666], ["N", 0.6667, 0.3333, 0.0666], ["N", 0.8333, 0.6667, 0.0666], ["N", 0.8333, 0.1667, 0.0666], ["Ga", 0.0, 0.5, 0.1069], ["Ga", 0.1667, 0.8333, 0.1069], ["Ga", 0.0, 0.0, 0.1069], ["Ga", 0.1667, 0.3333, 0.1069], ["Ga", 0.3333, 0.6667, 0.1069], ["Ga", 0.3333, 0.1667, 0.1069], ["Ga", 0.5, 0.5, 0.1069], ["Ga", 0.6667, 0.8333, 0.1069], ["Ga", 0.5, 0.0, 0.1069], ["Ga", 0.6667, 0.3333, 0.1069], ["Ga", 0.8333, 0.6667, 0.1069], ["Ga", 0.8333, 0.1667, 0.1069], ["N", 0.1667, 0.6667, 0.12], ["N", 0.3333, 1.0, 0.12], ["N", 0.1667, 0.1667, 0.12], ["N", 0.3333, 0.5, 0.12], ["N", 0.5, 0.8333, 0.12], ["N", 0.5, 0.3333, 0.12], ["N", 0.6667, 0.6667, 0.12], ["N", 0.8333, 1.0, 0.12], ["N", 0.6667, 0.1667, 0.12], ["N", 0.8333, 0.5, 0.12], ["N", 0.0, 0.8333, 0.12], ["N", 1.0, 0.3333, 0.12], ["Ga", 0.1667, 0.6667, 0.1603], ["Ga", 0.3333, 1.0, 0.1603], ["Ga", 0.1667, 0.1667, 0.1603], ["Ga", 0.3333, 0.5, 0.1603], ["Ga", 0.5, 0.8333, 0.1603], ["Ga", 0.5, 0.3333, 0.1603], ["Ga", 0.6667, 0.6667, 0.1603], ["Ga", 0.8333, 1.0, 0.1603], ["Ga", 0.6667, 0.1667, 0.1603], ["Ga", 0.8333, 0.5, 0.1603], ["Ga", 0.0, 0.8333, 0.1603], ["Ga", 1.0, 0.3333, 0.1603], ["N", 0.0, 0.5, 0.1735], ["N", 0.1667, 0.8333, 0.1735], ["N", 0.0, 0.0, 0.1735], ["N", 0.1667, 0.3333, 0.1735], ["N", 0.3333, 0.6667, 0.1735], ["N", 0.3333, 0.1667, 0.1735], ["N", 0.5, 0.5, 0.1735], ["N", 0.6667, 0.8333, 0.1735], ["N", 0.5, 0.0, 0.1735], ["N", 0.6667, 0.3333, 0.1735], ["N", 0.8333, 0.6667, 0.1735], ["N", 0.8333, 0.1667, 0.1735], ["Ga", 0.0, 0.5, 0.2137], ["Ga", 0.1667, 0.8333, 0.2137], ["Ga", 0.0, 0.0, 0.2137], ["Ga", 0.1667, 0.3333, 0.2137], ["Ga", 0.3333, 0.6667, 0.2137], ["Ga", 0.3333, 0.1667, 0.2137], ["Ga", 0.5, 0.5, 0.2137], ["Ga", 0.6667, 0.8333, 0.2137], ["Ga", 0.5, 0.0, 0.2137], ["Ga", 0.6667, 0.3333, 0.2137], ["Ga", 0.8333, 0.6667, 0.2137], ["Ga", 0.8333, 0.1667, 0.2137], ["N", 0.1667, 0.6667, 0.2269], ["N", 0.3333, 1.0, 0.2269], ["N", 0.1667, 0.1667, 0.2269], ["N", 0.3333, 0.5, 0.2269], ["N", 0.5, 0.8333, 0.2269], ["N", 0.5, 0.3333, 0.2269], ["N", 0.6667, 0.6667, 0.2269], ["N", 0.8333, 1.0, 0.2269], ["N", 0.6667, 0.1667, 0.2269], ["N", 0.8333, 0.5, 0.2269], ["N", 0.0, 0.8333, 0.2269], ["N", 1.0, 0.3333, 0.2269], ["H", 0.3333, 1.0, 0.2479], ["H", 0.1667, 0.1667, 0.2479], ["H", 0.3333, 0.5, 0.2479], ["H", 0.5, 0.8333, 0.2479], ["H", 0.6667, 0.6667, 0.2479], ["H", 0.6667, 0.1667, 0.2479], ["H", 0.8333, 0.5, 0.2479], ["H", 0.0, 0.8333, 0.2479], ["H", 1.0, 0.3333, 0.2479], ["O", 0.367, 0.1272, 0.8609], ["O", 0.8715, 0.0657, 0.9096], ["O", 0.4493, 0.5738, 0.8142], ["Zr", 0.6373, 0.9522, 0.7521], ["Zr", 0.2076, 0.9999, 0.888], ["Ge", 0.8302, 0.3289, 0.9501], ["Ge", 0.7357, 0.522, 0.9051], ["O", 0.1948, 0.3148, 0.962], ["O", 0.9627, 0.601, 0.7735], ["O", 0.5724, 0.8712, 0.7153], ["Zr", 0.6123, 0.234, 0.7488], ["Ge", 0.3206, 0.8201, 0.8425], ["O", 0.5098, 0.0295, 0.7619], ["Ge", 0.0255, 0.2126, 0.8233], ["O", 0.811, 0.143, 0.618], ["O", 0.917, 0.7411, 0.724], ["O", 0.4529, 0.784, 0.8531], ["Ge", 0.7471, 0.7527, 0.6353], ["Ge", 0.9289, 0.6008, 0.7387], ["O", 0.6746, 0.59, 0.6503], ["O", 0.8017, 0.4362, 0.727], ["O", 0.1139, 0.1528, 0.7554], ["O", 0.8181, 0.559, 0.8737], ["O", 0.8384, 0.1773, 0.9646], ["O", 0.031, 0.999, 0.7011], ["Zr", 0.9703, 0.2347, 0.7504], ["O", 0.8417, 0.0057, 0.7474], ["O", 0.6424, 0.2551, 0.8279], ["O", 0.6857, 0.8405, 0.9602], ["O", 0.3273, 0.8822, 0.7048], ["O", 0.0735, 0.0058, 0.6192], ["O", 0.9518, 0.2034, 0.8551], ["Ge", 0.4086, 0.7835, 0.6999], ["O", 0.1683, 0.3163, 0.615], ["Ge", 0.2955, 0.2497, 0.748], ["Ge", 0.1116, 0.8696, 0.6358], ["O", 0.7508, 0.9206, 0.8613], ["O", 0.0507, 0.0222, 0.869], ["O", 0.2052, 0.3259, 0.8249], ["O", 0.986, 0.3009, 0.7962], ["O", 0.667, 0.3837, 0.7759], ["O", 0.5994, 0.0098, 0.6582], ["Ge", 0.1929, 0.1677, 0.9478], ["Ge", 0.422, 0.9156, 0.646], ["O", 0.8917, 0.1463, 0.6653], ["Ge", 0.1986, 0.184, 0.6289], ["O", 0.9106, 0.827, 0.7791], ["O", 0.7997, 0.8901, 0.6589], ["O", 0.8755, 0.5462, 0.9274], ["Ge", 0.746, 0.0054, 0.644], ["Zr", 0.5126, 0.1828, 0.9332], ["Ge", 0.6803, 0.6835, 0.9482], ["O", 0.3193, 0.2958, 0.7132], ["O", 0.7296, 0.2194, 0.9226], ["O", 0.2791, 0.9456, 0.6553], ["O", 0.4804, 0.3211, 0.6626], ["O", 0.377, 0.0352, 0.9126], ["O", 0.414, 0.9718, 0.8205], ["O", 0.3559, 0.3948, 0.7691], ["O", 0.542, 0.0309, 0.9593], ["Zr", 0.134, 0.8523, 0.7005], ["Zr", 0.9739, 0.93, 0.7444], ["O", 0.1287, 0.774, 0.6105], ["O", 0.1063, 0.7425, 0.9655], ["Ge", 0.2023, 0.6133, 0.742], ["O", 0.4047, 0.5217, 0.6737], ["O", 0.0867, 0.6546, 0.7187], ["O", 0.7028, 0.662, 0.9137], ["Zr", 0.058, 0.5191, 0.7955], ["O", 0.1776, 0.2106, 0.6635], ["Ge", 0.6235, 0.3817, 0.8101], ["Zr", 0.2805, 0.5122, 0.6428], ["Zr", 0.9076, 0.3413, 0.6462], ["Ge", 0.5956, 0.9126, 0.8717], ["O", 0.4381, 0.9372, 0.6114], ["O", 0.9696, 0.5408, 0.8284], ["O", 0.0554, 0.8392, 0.9135], ["O", 0.5767, 0.8881, 0.9072], ["O", 0.6559, 0.3662, 0.6149], ["O", 0.5366, 0.5422, 0.9626], ["Ge", 0.4472, 0.4101, 0.69], ["Zr", 0.2996, 0.9601, 0.7715], ["O", 0.4448, 0.313, 0.8154], ["O", 0.3458, 0.1924, 0.6146], ["O", 0.309, 0.6334, 0.6127], ["O", 0.4633, 0.4829, 0.6148], ["O", 0.2539, 0.7684, 0.7616], ["O", 0.8435, 0.71, 0.9631], ["Ge", 0.0264, 0.1401, 0.6858], ["O", 0.6602, 0.8354, 0.6167], ["O", 0.0575, 0.0161, 0.9636], ["O", 0.5894, 0.3625, 0.9105], ["O", 0.595, 0.0695, 0.8669], ["O", 0.1693, 0.9451, 0.7393], ["O", 0.0152, 0.7956, 0.665], ["O", 0.0276, 0.2493, 0.7116], ["O", 0.1761, 0.966, 0.8001], ["Ge", 0.9143, 0.0507, 0.8754], ["O", 0.615, 0.4923, 0.7049], ["O", 0.0981, 0.4457, 0.66], ["O", 0.6855, 0.3357, 0.965], ["O", 0.7653, 0.1798, 0.7511], ["O", 0.257, 0.6856, 0.8163], ["O", 0.3573, 0.1823, 0.9622], ["O", 0.9908, 0.4575, 0.9622], ["Ge", 0.8707, 0.6139, 0.8406], ["O", 0.2127, 0.8303, 0.8656], ["Zr", 0.71, 0.021, 0.9337], ["Ge", 0.9907, 0.7225, 0.9394], ["Ge", 0.0023, 0.9063, 0.8093], ["O", 0.9678, 0.0457, 0.8103], ["O", 0.2564, 0.5562, 0.7754], ["Ge", 0.6951, 0.3926, 0.6963], ["O", 0.8645, 0.7564, 0.611], ["O", 0.5398, 0.8103, 0.7813], ["O", 0.9546, 0.7944, 0.8372], ["O", 0.048, 0.4484, 0.7497], ["O", 0.3816, 0.7525, 0.6634], ["O", 0.3936, 0.1716, 0.7573], ["O", 0.5787, 0.2259, 0.7085], ["O", 0.7173, 0.5518, 0.8215], ["Ge", 0.3563, 0.3967, 0.8054], ["Ge", 0.5641, 0.4265, 0.6337], ["O", 0.7944, 0.4007, 0.6685], ["Ge", 0.4997, 0.1175, 0.8451], ["Ge", 0.395, 0.6755, 0.7968], ["O", 0.3214, 0.6227, 0.7176], ["O", 0.2123, 0.1558, 0.9136], ["O", 0.953, 0.4423, 0.6125]]}, "structure_after_r2scan": {"lattice_angstrom": [[9.567, 5.524, 0.0], [-9.567, 5.524, 0.0], [0.0, 0.0, 48.607]], "sites_fractional": [["Ga", 0.9957, 0.4983, 0.5781], ["Ga", 0.1642, 0.8266, 0.5753], ["Ga", 0.003, 0.9946, 0.5769], ["Ga", 0.1653, 0.337, 0.5775], ["Ga", 0.3303, 0.6667, 0.5768], ["Ga", 0.3339, 0.1712, 0.577], ["Ga", 0.4956, 0.4982, 0.5755], ["Ga", 0.6615, 0.83, 0.5769], ["Ga", 0.4939, 0.9941, 0.576], ["Ga", 0.6649, 0.3371, 0.5789], ["Ga", 0.8332, 0.6723, 0.5766], ["Ga", 0.8288, 0.1636, 0.5787], ["N", 0.162, 0.6607, 0.5629], ["N", 0.3292, 0.0014, 0.5643], ["N", 0.1637, 0.1673, 0.5647], ["N", 0.3299, 0.498, 0.5633], ["N", 0.4987, 0.8299, 0.5626], ["N", 0.4997, 0.333, 0.5633], ["N", 0.6635, 0.6663, 0.5634], ["N", 0.8345, 0.9979, 0.5659], ["N", 0.663, 0.1665, 0.5656], ["N", 0.8303, 0.503, 0.5646], ["N", 0.0011, 0.8339, 0.5625], ["N", 0.9957, 0.3289, 0.5647], ["Ga", 0.1658, 0.6651, 0.5235], ["Ga", 0.3327, 0.0005, 0.5239], ["Ga", 0.1663, 0.1672, 0.5241], ["Ga", 0.3327, 0.4997, 0.5237], ["Ga", 0.4996, 0.8321, 0.5233], ["Ga", 0.5005, 0.3334, 0.5237], ["Ga", 0.6663, 0.6667, 0.5237], ["Ga", 0.8338, 1.0, 0.5245], ["Ga", 0.6664, 0.1673, 0.5246], ["Ga", 0.833, 0.5005, 0.5244], ["Ga", 0.0, 0.8334, 0.5231], ["Ga", 0.9997, 0.3329, 0.5244], ["N", 0.0, 0.5, 0.5106], ["N", 0.1667, 0.8333, 0.5106], ["N", 0.0, 0.0, 0.5106], ["N", 0.1667, 0.3333, 0.5106], ["N", 0.3333, 0.6667, 0.5106], ["N", 0.3333, 0.1667, 0.5106], ["N", 0.5, 0.5, 0.5106], ["N", 0.6667, 0.8333, 0.5106], ["N", 0.5, 0.0, 0.5106], ["N", 0.6667, 0.3333, 0.5106], ["N", 0.8333, 0.6667, 0.5106], ["N", 0.8333, 0.1667, 0.5106], ["Ga", 0.0, 0.5, 0.4704], ["Ga", 0.1667, 0.8333, 0.4704], ["Ga", 0.0, 0.0, 0.4704], ["Ga", 0.1667, 0.3333, 0.4704], ["Ga", 0.3333, 0.6667, 0.4704], ["Ga", 0.3333, 0.1667, 0.4704], ["Ga", 0.5, 0.5, 0.4704], ["Ga", 0.6667, 0.8333, 0.4704], ["Ga", 0.5, 0.0, 0.4704], ["Ga", 0.6667, 0.3333, 0.4704], ["Ga", 0.8333, 0.6667, 0.4704], ["Ga", 0.8333, 0.1667, 0.4704], ["N", 0.1667, 0.6667, 0.4572], ["N", 0.3333, 1.0, 0.4572], ["N", 0.1667, 0.1667, 0.4572], ["N", 0.3333, 0.5, 0.4572], ["N", 0.5, 0.8333, 0.4572], ["N", 0.5, 0.3333, 0.4572], ["N", 0.6667, 0.6667, 0.4572], ["N", 0.8333, 1.0, 0.4572], ["N", 0.6667, 0.1667, 0.4572], ["N", 0.8333, 0.5, 0.4572], ["N", 0.0, 0.8333, 0.4572], ["N", 1.0, 0.3333, 0.4572], ["Ga", 0.1667, 0.6667, 0.4169], ["Ga", 0.3333, 1.0, 0.4169], ["Ga", 0.1667, 0.1667, 0.4169], ["Ga", 0.3333, 0.5, 0.4169], ["Ga", 0.5, 0.8333, 0.4169], ["Ga", 0.5, 0.3333, 0.4169], ["Ga", 0.6667, 0.6667, 0.4169], ["Ga", 0.8333, 1.0, 0.4169], ["Ga", 0.6667, 0.1667, 0.4169], ["Ga", 0.8333, 0.5, 0.4169], ["Ga", 0.0, 0.8333, 0.4169], ["Ga", 1.0, 0.3333, 0.4169], ["N", 0.0, 0.5, 0.4038], ["N", 0.1667, 0.8333, 0.4038], ["N", 0.0, 0.0, 0.4038], ["N", 0.1667, 0.3333, 0.4038], ["N", 0.3333, 0.6667, 0.4038], ["N", 0.3333, 0.1667, 0.4038], ["N", 0.5, 0.5, 0.4038], ["N", 0.6667, 0.8333, 0.4038], ["N", 0.5, 0.0, 0.4038], ["N", 0.6667, 0.3333, 0.4038], ["N", 0.8333, 0.6667, 0.4038], ["N", 0.8333, 0.1667, 0.4038], ["Ga", 0.0, 0.5, 0.3635], ["Ga", 0.1667, 0.8333, 0.3635], ["Ga", 0.0, 0.0, 0.3635], ["Ga", 0.1667, 0.3333, 0.3635], ["Ga", 0.3333, 0.6667, 0.3635], ["Ga", 0.3333, 0.1667, 0.3635], ["Ga", 0.5, 0.5, 0.3635], ["Ga", 0.6667, 0.8333, 0.3635], ["Ga", 0.5, 0.0, 0.3635], ["Ga", 0.6667, 0.3333, 0.3635], ["Ga", 0.8333, 0.6667, 0.3635], ["Ga", 0.8333, 0.1667, 0.3635], ["N", 0.1667, 0.6667, 0.3503], ["N", 0.3333, 1.0, 0.3503], ["N", 0.1667, 0.1667, 0.3503], ["N", 0.3333, 0.5, 0.3503], ["N", 0.5, 0.8333, 0.3503], ["N", 0.5, 0.3333, 0.3503], ["N", 0.6667, 0.6667, 0.3503], ["N", 0.8333, 1.0, 0.3503], ["N", 0.6667, 0.1667, 0.3503], ["N", 0.8333, 0.5, 0.3503], ["N", 0.0, 0.8333, 0.3503], ["N", 1.0, 0.3333, 0.3503], ["H", 0.3333, 1.0, 0.3294], ["H", 0.1667, 0.1667, 0.3294], ["H", 0.3333, 0.5, 0.3294], ["H", 0.5, 0.8333, 0.3294], ["H", 0.6667, 0.6667, 0.3294], ["H", 0.6667, 0.1667, 0.3294], ["H", 0.8333, 0.5, 0.3294], ["H", 0.0, 0.8333, 0.3294], ["H", 1.0, 0.3333, 0.3294], ["Ga", 0.0014, 0.4984, 0.9984], ["Ga", 0.1604, 0.8284, 0.9983], ["Ga", 0.0074, 0.0038, 0.0], ["Ga", 0.1668, 0.3293, 0.9988], ["Ga", 0.3355, 0.6671, 0.0059], ["Ga", 0.3358, 0.168, 0.0001], ["Ga", 0.5037, 0.5027, 0.9999], ["Ga", 0.6718, 0.8368, 0.0001], ["Ga", 0.5052, 0.0068, 0.9969], ["Ga", 0.6691, 0.3356, 0.0024], ["Ga", 0.8381, 0.6719, 0.0016], ["Ga", 0.8371, 0.1697, 0.0019], ["N", 0.1676, 0.6647, 0.013], ["N", 0.3326, 0.9958, 0.0111], ["N", 0.1722, 0.1688, 0.0144], ["N", 0.3348, 0.4995, 0.0128], ["N", 0.5036, 0.8372, 0.0119], ["N", 0.5015, 0.3361, 0.0134], ["N", 0.6697, 0.6706, 0.0138], ["N", 0.8372, 0.001, 0.013], ["N", 0.6674, 0.1667, 0.0144], ["N", 0.8386, 0.5051, 0.0133], ["N", 0.0028, 0.8362, 0.0141], ["N", 0.0055, 0.3354, 0.0137], ["Ga", 0.1647, 0.6662, 0.0536], ["Ga", 0.3331, 0.9991, 0.0521], ["Ga", 0.1673, 0.167, 0.0535], ["Ga", 0.3329, 0.4977, 0.0536], ["Ga", 0.5022, 0.8362, 0.0534], ["Ga", 0.4997, 0.3334, 0.0534], ["Ga", 0.6672, 0.6672, 0.0536], ["Ga", 0.8346, 0.0004, 0.0532], ["Ga", 0.6664, 0.1662, 0.0537], ["Ga", 0.8345, 0.5009, 0.0534], ["Ga", 0.0008, 0.8343, 0.0536], ["Ga", 0.0013, 0.334, 0.0532], ["N", 0.0, 0.5, 0.0666], ["N", 0.1667, 0.8333, 0.0666], ["N", 0.0, 0.0, 0.0666], ["N", 0.1667, 0.3333, 0.0666], ["N", 0.3333, 0.6667, 0.0666], ["N", 0.3333, 0.1667, 0.0666], ["N", 0.5, 0.5, 0.0666], ["N", 0.6667, 0.8333, 0.0666], ["N", 0.5, 0.0, 0.0666], ["N", 0.6667, 0.3333, 0.0666], ["N", 0.8333, 0.6667, 0.0666], ["N", 0.8333, 0.1667, 0.0666], ["Ga", 0.0, 0.5, 0.1069], ["Ga", 0.1667, 0.8333, 0.1069], ["Ga", 0.0, 0.0, 0.1069], ["Ga", 0.1667, 0.3333, 0.1069], ["Ga", 0.3333, 0.6667, 0.1069], ["Ga", 0.3333, 0.1667, 0.1069], ["Ga", 0.5, 0.5, 0.1069], ["Ga", 0.6667, 0.8333, 0.1069], ["Ga", 0.5, 0.0, 0.1069], ["Ga", 0.6667, 0.3333, 0.1069], ["Ga", 0.8333, 0.6667, 0.1069], ["Ga", 0.8333, 0.1667, 0.1069], ["N", 0.1667, 0.6667, 0.12], ["N", 0.3333, 1.0, 0.12], ["N", 0.1667, 0.1667, 0.12], ["N", 0.3333, 0.5, 0.12], ["N", 0.5, 0.8333, 0.12], ["N", 0.5, 0.3333, 0.12], ["N", 0.6667, 0.6667, 0.12], ["N", 0.8333, 1.0, 0.12], ["N", 0.6667, 0.1667, 0.12], ["N", 0.8333, 0.5, 0.12], ["N", 0.0, 0.8333, 0.12], ["N", 1.0, 0.3333, 0.12], ["Ga", 0.1667, 0.6667, 0.1603], ["Ga", 0.3333, 1.0, 0.1603], ["Ga", 0.1667, 0.1667, 0.1603], ["Ga", 0.3333, 0.5, 0.1603], ["Ga", 0.5, 0.8333, 0.1603], ["Ga", 0.5, 0.3333, 0.1603], ["Ga", 0.6667, 0.6667, 0.1603], ["Ga", 0.8333, 1.0, 0.1603], ["Ga", 0.6667, 0.1667, 0.1603], ["Ga", 0.8333, 0.5, 0.1603], ["Ga", 0.0, 0.8333, 0.1603], ["Ga", 1.0, 0.3333, 0.1603], ["N", 0.0, 0.5, 0.1735], ["N", 0.1667, 0.8333, 0.1735], ["N", 0.0, 0.0, 0.1735], ["N", 0.1667, 0.3333, 0.1735], ["N", 0.3333, 0.6667, 0.1735], ["N", 0.3333, 0.1667, 0.1735], ["N", 0.5, 0.5, 0.1735], ["N", 0.6667, 0.8333, 0.1735], ["N", 0.5, 0.0, 0.1735], ["N", 0.6667, 0.3333, 0.1735], ["N", 0.8333, 0.6667, 0.1735], ["N", 0.8333, 0.1667, 0.1735], ["Ga", 0.0, 0.5, 0.2137], ["Ga", 0.1667, 0.8333, 0.2137], ["Ga", 0.0, 0.0, 0.2137], ["Ga", 0.1667, 0.3333, 0.2137], ["Ga", 0.3333, 0.6667, 0.2137], ["Ga", 0.3333, 0.1667, 0.2137], ["Ga", 0.5, 0.5, 0.2137], ["Ga", 0.6667, 0.8333, 0.2137], ["Ga", 0.5, 0.0, 0.2137], ["Ga", 0.6667, 0.3333, 0.2137], ["Ga", 0.8333, 0.6667, 0.2137], ["Ga", 0.8333, 0.1667, 0.2137], ["N", 0.1667, 0.6667, 0.2269], ["N", 0.3333, 1.0, 0.2269], ["N", 0.1667, 0.1667, 0.2269], ["N", 0.3333, 0.5, 0.2269], ["N", 0.5, 0.8333, 0.2269], ["N", 0.5, 0.3333, 0.2269], ["N", 0.6667, 0.6667, 0.2269], ["N", 0.8333, 1.0, 0.2269], ["N", 0.6667, 0.1667, 0.2269], ["N", 0.8333, 0.5, 0.2269], ["N", 0.0, 0.8333, 0.2269], ["N", 1.0, 0.3333, 0.2269], ["H", 0.3333, 1.0, 0.2479], ["H", 0.1667, 0.1667, 0.2479], ["H", 0.3333, 0.5, 0.2479], ["H", 0.5, 0.8333, 0.2479], ["H", 0.6667, 0.6667, 0.2479], ["H", 0.6667, 0.1667, 0.2479], ["H", 0.8333, 0.5, 0.2479], ["H", 0.0, 0.8333, 0.2479], ["H", 1.0, 0.3333, 0.2479], ["O", 0.3398, 0.1216, 0.8609], ["O", 0.8542, 0.0548, 0.9095], ["O", 0.4155, 0.5745, 0.8126], ["Zr", 0.591, 0.9502, 0.7517], ["Zr", 0.1831, 0.996, 0.8882], ["Ge", 0.8175, 0.3236, 0.9497], ["Ge", 0.7137, 0.5106, 0.9062], ["O", 0.1826, 0.3118, 0.9621], ["O", 0.928, 0.5855, 0.776], ["O", 0.5143, 0.8742, 0.7151], ["Zr", 0.567, 0.2311, 0.7501], ["Ge", 0.2861, 0.8101, 0.8437], ["O", 0.4722, 0.0315, 0.7653], ["Ge", 0.9848, 0.2042, 0.8228], ["O", 0.7911, 0.1312, 0.6168], ["O", 0.8628, 0.7285, 0.729], ["O", 0.4201, 0.7785, 0.8552], ["Ge", 0.7278, 0.7342, 0.6352], ["Ge", 0.8767, 0.5863, 0.7423], ["O", 0.6706, 0.5769, 0.6524], ["O", 0.7546, 0.4251, 0.7286], ["O", 0.0697, 0.1461, 0.7565], ["O", 0.7756, 0.5195, 0.8736], ["O", 0.827, 0.173, 0.9645], ["O", 0.9825, 0.9806, 0.7045], ["Zr", 0.9228, 0.2237, 0.7491], ["O", 0.7936, 0.9942, 0.75], ["O", 0.5957, 0.2435, 0.824], ["O", 0.6754, 0.8373, 0.9603], ["O", 0.2609, 0.875, 0.7019], ["O", 0.0727, 0.0087, 0.6178], ["O", 0.9229, 0.1958, 0.8558], ["Ge", 0.3512, 0.7847, 0.6998], ["O", 0.1577, 0.3198, 0.6172], ["Ge", 0.2501, 0.24, 0.7481], ["Ge", 0.1163, 0.8811, 0.6353], ["O", 0.7218, 0.9146, 0.8609], ["O", 0.0246, 0.0139, 0.8673], ["O", 0.1566, 0.3486, 0.8211], ["O", 0.9257, 0.2753, 0.7959], ["O", 0.6146, 0.389, 0.7753], ["O", 0.5836, 0.0009, 0.6562], ["Ge", 0.1785, 0.1641, 0.9479], ["Ge", 0.4108, 0.9145, 0.6429], ["O", 0.8644, 0.1308, 0.6641], ["Ge", 0.1873, 0.187, 0.6301], ["O", 0.869, 0.8114, 0.7844], ["O", 0.7778, 0.8733, 0.6587], ["O", 0.8608, 0.5412, 0.927], ["Ge", 0.728, 0.9889, 0.6422], ["Zr", 0.495, 0.171, 0.9337], ["Ge", 0.6687, 0.6796, 0.9485], ["O", 0.2769, 0.2826, 0.7131], ["O", 0.7153, 0.2128, 0.9223], ["O", 0.2937, 0.9773, 0.6477], ["O", 0.4596, 0.3136, 0.663], ["O", 0.3533, 0.0303, 0.9127], ["O", 0.3795, 0.9589, 0.821], ["O", 0.3152, 0.3899, 0.768], ["O", 0.5287, 0.0249, 0.9597], ["Zr", 0.0664, 0.8371, 0.7048], ["Zr", 0.9262, 0.919, 0.7507], ["O", 0.1165, 0.7706, 0.611], ["O", 0.0962, 0.7415, 0.9649], ["Ge", 0.1569, 0.6061, 0.7424], ["O", 0.3587, 0.4929, 0.6709], ["O", 0.0321, 0.6414, 0.7217], ["O", 0.6874, 0.6556, 0.9139], ["Zr", 0.0189, 0.4954, 0.7971], ["O", 0.1444, 0.1775, 0.665], ["Ge", 0.5733, 0.3763, 0.81], ["Zr", 0.2327, 0.5207, 0.6463], ["Zr", 0.8596, 0.3225, 0.6451], ["Ge", 0.5687, 0.9112, 0.8718], ["O", 0.4305, 0.9024, 0.6086], ["O", 0.9319, 0.5231, 0.8294], ["O", 0.0321, 0.8349, 0.9137], ["O", 0.5564, 0.8943, 0.9075], ["O", 0.6431, 0.3416, 0.6169], ["O", 0.5252, 0.5399, 0.9631], ["Ge", 0.4069, 0.3922, 0.6896], ["Zr", 0.2598, 0.9512, 0.7739], ["O", 0.3951, 0.3107, 0.8166], ["O", 0.3411, 0.2135, 0.6147], ["O", 0.2749, 0.6101, 0.6117], ["O", 0.495, 0.5043, 0.6131], ["O", 0.2321, 0.7723, 0.7592], ["O", 0.8319, 0.7052, 0.9632], ["Ge", 0.9905, 0.1212, 0.6861], ["O", 0.6506, 0.8281, 0.6159], ["O", 0.0434, 0.0126, 0.9636], ["O", 0.5664, 0.3544, 0.9131], ["O", 0.5741, 0.07, 0.8652], ["O", 0.118, 0.9312, 0.744], ["O", 0.0182, 0.813, 0.6645], ["O", 0.9856, 0.2315, 0.7111], ["O", 0.1369, 0.9435, 0.8043], ["Ge", 0.888, 0.041, 0.8748], ["O", 0.5707, 0.4792, 0.7058], ["O", 0.0458, 0.4287, 0.6616], ["O", 0.6739, 0.3298, 0.9651], ["O", 0.7196, 0.1735, 0.7491], ["O", 0.2208, 0.6797, 0.8168], ["O", 0.3429, 0.1764, 0.9619], ["O", 0.9776, 0.454, 0.9618], ["Ge", 0.8306, 0.593, 0.8416], ["O", 0.1784, 0.8223, 0.8665], ["Zr", 0.6975, 0.015, 0.9342], ["Ge", 0.9761, 0.7171, 0.9395], ["Ge", 0.9667, 0.8923, 0.8143], ["O", 0.9452, 0.0405, 0.811], ["O", 0.2183, 0.5556, 0.775], ["Ge", 0.6512, 0.3787, 0.697], ["O", 0.8501, 0.7464, 0.6113], ["O", 0.5028, 0.8093, 0.7812], ["O", 0.9113, 0.7741, 0.8413], ["O", 0.0101, 0.4346, 0.7504], ["O", 0.3428, 0.7505, 0.663], ["O", 0.3455, 0.1606, 0.7586], ["O", 0.5319, 0.214, 0.71], ["O", 0.6767, 0.5411, 0.8233], ["Ge", 0.3142, 0.3983, 0.8043], ["Ge", 0.5559, 0.4165, 0.634], ["O", 0.756, 0.3823, 0.6707], ["Ge", 0.4685, 0.108, 0.8442], ["Ge", 0.3577, 0.6759, 0.7963], ["O", 0.2656, 0.6172, 0.715], ["O", 0.1864, 0.1511, 0.9134], ["O", 0.9323, 0.4313, 0.6125]]}, "definitions": "The barrier for holes is the channel's valence edge less the insulator's, and that for electrons is the insulator's conduction edge less the channel's. By our own rule, the glass's valence edge passes over one filled level for every 20 anions, which in oxides usually puts it 0.2 to 0.7 eV under the highest, and with nitrogen can put it further. Its conduction edge passes over up to as many empty levels that are spread over fewer than ten atoms.", "run_times": ["r²SCAN and HSE06 on the channel's crystal (4 atoms): 11 s on 16 vCPUs (Intel Xeon).", "melt, quench and vibrations of the glass with PET-MAD, 6 runs (111 atoms): 2,036 to 2,471 s each on 4 vCPUs (AMD EPYC).", "r²SCAN relaxation of the glass in the DFT code, 6 runs (111 atoms): 193 to 718 s each on 16 vCPUs (AMD EPYC, Intel Xeon).", "levels of the glass in the DFT code, once with HSE06 and twice with dielectric-dependent PBE0, 6 runs (111 atoms): 294 to 1,999 s each on 16 vCPUs (AMD EPYC, Intel Xeon).", "melt and quench of the insulator on the channel with PET-MAD, 10 runs (297 atoms): 1,372 to 2,050 s each on 16 vCPUs (AMD EPYC).", "r²SCAN relaxation of the stack in the DFT code, 10 runs (387 atoms): 404 to 2,737 s each on 16 vCPUs (AMD EPYC, Intel Xeon)."]}